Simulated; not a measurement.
{"material": "amorphous Ta₃₇Hf₃₆Sc₂₇ oxide", "nominal_atomic_percent": {"Hf": 11.8, "O": 67.21, "Sc": 8.85, "Ta": 12.13}, "how_its_cells_were_made": "The learned potential PET-MAD-S 1.6 cooled 6 melts of about 102 atoms (starting temperature 4400 to 4500 K) at 96 to 99 K/ps, with its pressure corrected to DFT's, to 45% of their starting temperature, and then to 300 K in a few ps. VASP, in r²SCAN+rVV10 without spin, then relaxed each glass's atoms and volume at 0 K. Springs kept the hot anions from pairing. So fast a quench leaves more disorder than a real glass has, and the composition may really crystallise or unmix.", "cells": 6, "density": {"method": "The volume that VASP's r²SCAN+rVV10 gave after the learned potential's quench.", "known_error": "It was 4% from the measured density (root mean square) in 45 oxide glasses and dense films.", "g_per_cm3": 7.48}, "thermal_conductivity": {"method": "Calculated by the harmonic theory of Allen and Feldman, in r²SCAN+rVV10 without spin, by our plane-wave PAW DFT code. That relaxed each cell's atoms again at its volume, to 0.003 eV/Å, and found its force constants by perturbation theory, at 500 eV and Γ. They were interpolated to 4×4×4 wavevectors, with the long-ranged forces of the Born charges. A mode's diffusivity sums its couplings to the others by the heat flux, and we gave that sum's delta function a Gaussian's standard deviation of 1.1 to 1.2 meV, which is four spacings of the lower half of the modes. The modes have Bose–Einstein statistics, and the structure is frozen at every temperature. Anharmonicity, the long free paths of sound waves, any electrons' heat and a film's interfaces are left out.", "known_error": "It usually reads low, and it failed its check on films. For about 55 bulk oxide glasses at room temperature, it gave a median 0.8 of the measured value, and 0.65 to 1.1 for eight in ten. About a quarter of those were measured as diffusivities, which we multiplied by our own heat capacities. For 19 oxide and nitride films the median was 0.8 too, but that range was 0.5 to 1.6, and it predicted the changes between one laboratory's films no better than assuming none. In–Zn and In–Ga–Zn oxides read 0.45 to 0.75, and no oxide of Hf or Zr could be checked. Other temperatures are nearly unchecked, and the cold values can be much lower still, as Si₃N₄'s was at 100 K.", "numerical_tests": "In tests on three to fourteen oxide cells each, other k-points, a higher cutoff or HSE06 moved the value at 300 K by under 2%. Twice the atoms moved Al₂O₃'s by 2%, and SiO₂'s by −1 ± 8%. VASP's force constants, with our own sum, agreed within 3% in two cells.", "cautions": ["Some of these results are doubtful; see the notes after them."], "at_300_k_w_per_m_k": 0.78, "its_standard_error_over_the_cells": 0.02, "by_cell_at_300_k_w_per_m_k": {"1": 0.85, "2": 0.763, "3": 0.789, "4": 0.746, "5": 0.748, "6": 0.783}, "thermal_diffusivity_at_300_k_mm2_per_s": 0.323, "by_temperature_w_per_m_k": {"100 K": 0.371, "150 K": 0.52, "200 K": 0.634, "250 K": 0.718, "300 K": 0.78, "400 K": 0.858, "500 K": 0.902, "600 K": 0.929}, "notes_on_the_results": {"cautions": ["In cell 3, some interpolated modes away from Γ are imaginary, and are left out."]}}, "minimum_thermal_conductivity": {"method": "Cahill and Pohl's formula, for comparison, with the speeds of sound from Voigt's averages of VASP's r²SCAN+rVV10 elastic constants. For those a learned potential proposed how the ions follow a strain.", "known_error": "For about 75 oxides and nitrides, the value at 300 K was a median 1.0 times the measured one, and 0.7 to 1.6 for eight in ten. Such cells' Young's moduli average about a fifth under the measured ones, so the speeds are probably a tenth low.", "longitudinal_and_transverse_speeds_km_per_s": [4.65, 2.45], "at_300_k_w_per_m_k": 0.88, "at_high_temperature_w_per_m_k": 0.97}, "thermodynamics": {"method": "Our harmonic sums over the same r²SCAN+rVV10 modes of our DFT code, at constant volume.", "known_error": "They weren't checked against measurements. They leave out anharmonicity, expansion, the glass transition and the configurational entropy.", "heat_capacity_j_per_g_k": {"100 K": 0.133, "150 K": 0.2, "200 K": 0.253, "250 K": 0.293, "300 K": 0.323, "400 K": 0.361, "500 K": 0.383, "600 K": 0.396}, "vibrational_entropy_at_300_k_j_per_k_and_mole_of_atoms": 19.6, "zero_point_energy_mev_per_atom": 69.9}, "vibrations": {"method": "Our sums over the same harmonic r²SCAN+rVV10 modes and Allen–Feldman diffusivities of our DFT code, with the cells pooled. A participation ratio is 1 where all atoms share a mode's energy equally.", "known_error": "They weren't checked against measurements. In four cells of various glasses, VASP's wavenumbers agreed within about 5 cm⁻¹ (root mean square). So small a cell describes the lowest band poorly, and overstates a localised mode's participation ratio.", "columns": ["per cent of the modes", "their mean diffusivity in mm²/s", "per cent of the conductivity at 300 K", "their mean participation ratio at Γ", "per cent of the infrared intensity at Γ, by the Born charges of every cell"], "by_wavenumber_per_cm": {"0 to 50": [1.8, 0.807, 6.1, 0.19, 0.1], "50 to 100": [7.5, 0.463, 14.3, 0.23, 0.6], "100 to 150": [9.2, 0.351, 12.9, 0.27, 1.3], "150 to 200": [8.6, 0.307, 10.3, 0.35, 2.8], "200 to 250": [8.2, 0.284, 8.8, 0.38, 5.1], "250 to 300": [7.8, 0.284, 8.0, 0.37, 9.0], "300 to 350": [7.4, 0.296, 7.4, 0.37, 11.8], "350 to 400": [7.1, 0.284, 6.4, 0.35, 12.2], "400 to 450": [7.0, 0.28, 5.8, 0.34, 10.3], "450 to 500": [6.7, 0.267, 4.9, 0.31, 10.4], "500 to 550": [5.8, 0.271, 3.9, 0.27, 8.7], "550 to 600": [5.0, 0.273, 3.1, 0.26, 6.6], "600 to 650": [4.2, 0.296, 2.6, 0.24, 5.7], "650 to 700": [3.6, 0.316, 2.1, 0.24, 5.8], "700 to 750": [2.8, 0.319, 1.5, 0.24, 3.6], "750 to 800": [2.5, 0.299, 1.1, 0.21, 2.0], "800 to 850": [2.1, 0.199, 0.5, 0.13, 2.0], "850 to 900": [1.6, 0.113, 0.2, 0.09, 1.0], "900 to 950": [0.9, 0.047, 0.0, 0.05, 1.0], "950 to 1000": [0.3, 0.032, 0.0, 0.04, 0.2]}}, "dielectric_response": {"method": "Perturbation theory in r²SCAN+rVV10 by our DFT code, on a shifted 2×2×2 mesh, with the ions' part from the harmonic modes at Γ. One soft mode can dominate that part in a cell, so these are medians over every cell.", "known_error": "These weren't themselves checked against measurements. In 356 oxide cells both constants were a median 2% above those of a method in VASP, whose static constant erred by about 25% against measured oxides. That one was 1.6 to 1.8 times too high for five of nine films with much La or Zr, and only 0.4 to 0.6 of the four highest measured constants, those of Nb₂O₅, SrTa₂O₆, LaLuO₃ and a bismuth borate.", "electronic_dielectric_constant": 4.27, "static_dielectric_constant": 18.8, "mean_born_charges_e": {"Hf": 5.04, "O": -2.44, "Sc": 3.96, "Ta": 5.73}}, "run_times": ["r²SCAN+rVV10 relaxation, perturbation theory with a field and Allen–Feldman sums in our DFT code, 6 runs (97 to 104 atoms): 582 to 855 s each on 16 vCPUs (AMD EPYC)."]}